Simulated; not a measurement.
{"formula": "BaCu4S3", "space_group": "Cmcm", "property": "point defect", "of": {"defect": "S vacancy", "site": ["S", "8f", 0, 0.3504, 0.5513]}, "method": {"name": "DD-RSH-CAM supercell at one k-point, with the atoms held where r²SCAN left them after a search in PBEsol, and corrected for its size", "program": "VASP 6.6.1, with our DFT code for the band gap and the permittivities, and pydefect 0.10.1 for the correction", "known_error": "Seven anion vacancies' levels were 0.2 eV from measured ones on average."}, "notes": ["Those differ slightly, which adds to the error of any difference between the runs, and can by itself fail a check.", "The remaining notes are on the crystal's structure and ground state.", "r²SCAN puts Cu's and Ag's filled d levels too high, so such a compound's gap is typically 0.6 to 1.1 eV too narrow, and can close."], "caution": "Some of these results are doubtful; see the notes after them.", "values": {"host_band_gap_eV": 1.35, "stable_charges": [0], "further_charges_may_be_stable": true, "transition_levels": []}, "structure": {"cell": {"a": 3.93, "b": 14.476, "c": 10.099}, "sites": [["Ba", "4c", 0, 0.2544, 0.25], ["Cu", "8f", 0, 0.092, 0.5218], ["Cu", "8f", 0, 0.5026, 0.1267], ["S", "4c", 0, 0.9422, 0.25], ["S", "8f", 0, 0.3504, 0.5513]], "relaxed_in": "r²SCAN", "starting_structure": "a measured one from the Crystallography Open Database"}, "ground_state": {"method": "r²SCAN", "program": "our DFT code", "energy_above_hull_meV_per_atom": 9, "magnetic_order": "none"}, "notes_on_the_results": {"notes": ["The perfect crystal gains by a distortion that a defect or a carrier set off in another calculation, so it is probably unstable at 0 K, and these numbers are for the undistorted form.", "Charges from +2 to 0 were calculated, in a supercell of 80 atoms whose images lie 10.1 Å apart. There, at one mean-value k-point, away from Γ, VASP relaxed six defect structures with PBEsol, and then, with r²SCAN, the best at each charge that the defect held. A relaxation stops, often at its first step in the second functional, once it is predicted to gain under 4 meV more in the first or 8 meV in the second, and that gain is counted. One that runs out of steps may have up to 50 meV left. The size correction (after Kumagai and Oba) uses a static permittivity of 14 to 29 by axis, from our DFT code's perturbation theory with r²SCAN. That functional gives this crystal a direct gap of only 0.46 eV, so the permittivity is a rough one, from a coarse k-mesh that avoids the points of high symmetry. Of two sites it is on the one that is lowest at a charge of +2, by 0.44 eV in PBEsol. Its other charges were started only there, and on another site its levels may differ.", "VASP then ran DD-RSH-CAM on one of the defect's structures and on the perfect cell, with the atoms held. Those are the states that were stable in r²SCAN or might become so, and the hybrid hasn't tested any other charge. The valence-band top is the perfect cell's highest level, moved by r²SCAN's step from its k-point to the true top, and the gap of 1.3 eV is DD-RSH-CAM's by our DFT code. DD-RSH-CAM's share of exact exchange falls from 100% at short range to 11% at long range, which is the inverse of the crystal's electronic permittivity, and is half way between at 0.4 Å. In our tests DD-RSH-CAM gives Cu₂O its measured gap, but makes those of CuCl, CuBr and CuI 0.5 to 0.8 eV too wide.", "The defect seems to be neutral at every Fermi level, with no level found in the gap. No positive state was found to be stable in the gap. No negative state was found to be stable in the gap.", "Counting from the valence-band top, the study from r²SCAN's energies, in HSE06's gap of 0.9 eV, has no level in the gap.", "At a charge of 0, its 3 nearest Cu (at first 2.26 Å away) move about 0.25 Å inwards.", "No run was made at a negative charge, since the search stops where PBEsol shows no level of the defect's own for more electrons, so such a state isn't ruled out.", "The study in r²SCAN has these doubts, which the hybrid hasn't tested. A separate search, for the crystal's doping limits, found this defect lower, with a formation energy at the valence-band top of 1.36 eV at a charge of +2, though perhaps on another site. So a stable charge or a level may be missing or wrong here."]}, "run_times": {"this_property": ["Our DFT code, r²SCAN DFPT permittivity and Born charges with their ground state (16 atoms, 144 k-points, further k-points of its own for the field's response): 2.4 min on 16 vCPUs (AMD EPYC).", "Our DFT code, RPA@r²SCAN dielectric matrix at one q-point with its ground state (16 atoms, 3 k-points, 1,198 empty bands, 150 eV screening cutoff): 31 s on 16 vCPUs (AMD EPYC).", "Our DFT code, DD-RSH-CAM single point (16 atoms, 81 k-points): 3.4 min on 16 vCPUs (AMD EPYC).", "Our DFT code, DD-RSH-CAM's screened stand-in single point with band energies (16 atoms, 81 k-points, bands at 1 k-point): 4.6 min on 16 vCPUs (AMD EPYC).", "Our DFT code, r²SCAN single point (16 atoms, 48 k-points): 18 s on 4 vCPUs (AMD EPYC).", "Our DFT code, HSE06 single point with band energies (16 atoms, 81 k-points, bands at 1 k-point): 3.9 min on 16 vCPUs (AMD EPYC).", "Our DFT code, HSE06 single point (16 atoms, 81 k-points): 3.2 min on 16 vCPUs (AMD EPYC).", "Our DFT code, r²SCAN single point with band energies (16 atoms, 81 k-points, bands at 4 k-points): 20 s on 4 vCPUs (AMD EPYC).", "Our DFT code, r²SCAN DFPT permittivity and Born charges with their ground state (16 atoms, 48 k-points): 6.2 min on 16 vCPUs (AMD EPYC).", "Our DFT code, r²SCAN DFPT Γ-point phonons with their ground state (16 atoms, 48 k-points): 50 min on 16 vCPUs (AMD EPYC).", "pydefect, finite-size charge corrections, 4 runs: 3 to 4 s each on 4 vCPUs, summing to 14 s.", "Its runs, timed or not, include those on the perfect crystal, and the semilocal search for the defect's structures."]}}